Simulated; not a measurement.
{"formula": "AgIn3As2Se2", "space_group": "P-4m2", "property": "electron–phonon coupling and superconductivity", "method": {"name": "An attempt at harmonic phonons and their coupling to the electrons by linear response in r²SCAN, without spin–orbit coupling", "program": "dft", "known_error": "In our tests, several metals that have been made had an imaginary phonon in PBEsol, and of the 48 that didn't, three had one in r²SCAN."}, "notes": ["The second relaxation and the linear response have no dispersion forces.", "The remaining notes are on the crystal's structure and ground state.", "r²SCAN+rVV10 puts Cu's and Ag's filled d levels too high, so such a compound's gap is typically 0.6 to 1.1 eV too narrow, and can close."], "values": {"electron_phonon_coupling_lambda": null, "superconducting_temperature_K": null}, "structure": {"cell": {"a": 4.267, "c": 12.253}, "sites": [["Ag", "1a", 0, 0, 0], ["In", "1d", 0, 0, 0.5], ["In", "2f", 0.5, 0.5, 0.2507], ["As", "2g", 0, 0.5, 0.375], ["Se", "2g", 0, 0.5, 0.8741]], "relaxed_in": "r²SCAN+rVV10", "starting_structure": "a calculated one, made by putting other elements into a structure from the Materials Project or the Crystallography Open Database and relaxing it with the learned potential PET-OMat"}, "ground_state": {"method": "r²SCAN+rVV10", "program": "dft", "energy_above_hull_meV_per_atom": 11, "magnetic_order": "none"}, "notes_on_the_results": {"notes": ["No value is given. Its phonons are real at the calculated wavevectors but come out imaginary between them, as they do in a crystal that is nearly unstable, or on a mesh that is too coarse. One such is 0.4i meV, at q = (0.04, 0.04, 0) in the reciprocal axes of the cell that is given, which may be a real instability or the interpolation's fault. There were 2 runs, in which the phonons' mesh, the k-points and the Fermi surface's mesh stood for supercells of the following widths. At 12, 37 and 99 Å, some phonons came out imaginary between the calculated wavevectors. At 17, 34 and 103 Å, the run couldn't be completed. For the linear response, the crystal was first relaxed again in r²SCAN, where its volume is 1.5% larger."]}, "run_times": {"this_property": ["r²SCAN single point, 2 runs (8 atoms): 9 s (50 k-points) and 24 s (384 k-points) on 4 vCPUs (Intel Xeon).", "r²SCAN relaxation (8 atoms, 243 k-points, 6 steps): 7 s on 16 vCPUs (AMD EPYC).", "r²SCAN DFPT electron–phonon coupling with its ground state, Boltzmann resistivity and Eliashberg equations, stopped early after an imaginary phonon (8 atoms, 243 k-points, 9-point q-mesh): 34 min on 60 vCPUs (Intel Xeon).", "r²SCAN DFPT electron–phonon coupling with its ground state, Boltzmann resistivity and Eliashberg equations, stopped by an error (8 atoms, 128 k-points, 16-point q-mesh): 47 min on 60 vCPUs (Intel Xeon).", "Together these used 81 vCPU-hours."]}}